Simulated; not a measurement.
{"formula": "C4H10BrNO", "space_group": "P2_1/c", "property": "refractive index and optical absorption", "method": {"name": "r²SCAN+rVV10 by independent particles, moved to HSE06's gap, without excitons, local fields, phonons or spin–orbit coupling", "program": "dft", "known_error": "In our tests on three crystals of molecules or rare-gas atoms the refractive index was 6 to 9% too high, partly because their relaxed cells are denser than the measured ones."}, "notes": ["The onsets rest on HSE06's gap, which is too narrow in such crystals, and leave out excitons, which lower a real edge and so take back much of that error, or reverse it. In our two tests, that gap lay 0.3 and 0.4 eV above the measured edge of absorption.", "The remaining notes are on the crystal's structure and ground state.", "In a crystal of molecules, the gap in r²SCAN+rVV10 was typically 35 to 45% narrower than by G₀W₀ in our tests."], "caution": "Some of these results are doubtful; see the notes after them.", "values": {"refractive_index_at_long_wavelengths": 1.65, "electronic_permittivity": 2.71, "refractive_index_at_589_nm": 1.67, "refractive_index_at_589_nm_by_polarisation": {"at 7° from c": 1.65, "along b": 1.66, "nearly perpendicular to the bc plane": 1.68}, "birefringence_at_long_wavelengths": 0.028, "birefringence_at_589_nm": 0.03, "abbe_number": 49, "onset_of_direct_absorption_at_1_per_μm_eV": 6.21, "onset_above_band_gap_eV": 0.03, "onset_of_direct_absorption_at_10_per_μm_eV": 6.58, "direct_absorption_at_589_nm_per_μm": 0, "efficiency_of_an_ideal_solar_cell_0.5_μm_thick_by_direct_absorption_percent": 0.0}, "structure": {"cell": {"a": 6.037, "b": 10.209, "c": 10.052, "beta": 100.67}, "sites": [["C", "4e", 0.1763, 0.2132, 0.2322], ["C", "4e", 0.1781, 0.527, 0.7079], ["C", "4e", 0.3109, 0.22, 0.1197], ["C", "4e", 0.3121, 0.5073, 0.5966], ["H", "4e", -0.0037, 0.2193, 0.1909], ["H", "4e", -0.0018, 0.531, 0.6663], ["H", "4e", 0.1068, 0.0766, 0.3717], ["H", "4e", 0.2241, 0.2096, 0.8069], ["H", "4e", 0.2289, 0.616, 0.7651], ["H", "4e", 0.269, 0.1893, 0.5637], ["H", "4e", 0.2732, 0.5864, 0.5231], ["H", "4e", 0.3815, 0.083, 0.3579], ["H", "4e", 0.4925, 0.2188, 0.1609], ["H", "4e", 0.4937, 0.5098, 0.6384], ["O", "4e", 0.2553, 0.1136, 0.0281], ["N", "4e", 0.2163, 0.0852, 0.304], ["Br", "4e", 0.2474, 0.6243, 0.0693]], "relaxed_in": "r²SCAN+rVV10", "starting_structure": "a measured one from the Crystallography Open Database"}, "ground_state": {"method": "r²SCAN+rVV10", "program": "dft", "energy_above_hull_meV_per_atom": 153, "magnetic_order": "none"}, "notes_on_the_results": {"notes": ["Every transition is moved up by 0.80 eV, which makes the least direct gap 6.19 eV, as in HSE06. That is also its band gap.", "The transition across r²SCAN+rVV10's least direct gap, at Γ, is weak: its Kane energy 2|p|²/m is 0.54 eV, as a mean over polarisations. The first transition at that point whose mean Kane energy is 1 eV or more lies 0.99 eV higher.", "Some polarisation reaches 1 per μm at 6.19 eV, and at 6.48 eV all of them do, a spread of 0.29 eV. The first polarisation lies along b and the last at 27° from c, 90° apart.", "Up to 13 eV, the mean ε₂, smoothed by 0.1 eV, has peaks of 2.2 at 8.9 eV and 2.9 at 11.1 eV.", "Spin–orbit coupling, which is left out, narrows the band gap by 0.07 eV, and may move the onsets by as much."]}, "run_times": {"this_property": ["HSE06 single point with band energies (68 atoms, 12 k-points, bands at 8 k-points): 31 s on 16 vCPUs (Intel Xeon 6975P-C).", "r²SCAN+rVV10 single point with independent-particle optics (68 atoms, 36 k-points, 243 bands, k·p interpolation between the k-points): 83 s on 16 vCPUs (Intel Xeon).", "r²SCAN+rVV10 single point with independent-particle optics (68 atoms, 36 k-points, 1 k-point for the optics, 106 empty bands): 26 s on 16 vCPUs (AMD EPYC).", "Together these used 37 vCPU-minutes."]}}